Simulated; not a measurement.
{"fragment": "CO", "formula": "CO", "face": "hexagonal MoSi₂(10-11)", "about": "Part of a network of reactions for the thermal atomic layer deposition of MoSi2 on itself. The slab was cut from the crystal at rev-vdW-DF2's lattice (a = 4.612, c = 6.600 Å), and is 6.8 Å thick, with its lowest 45% of atoms held and Si outermost. In rev-vdW-DF2 it had the lowest surface energy, by only 0.7%, of 24 endings of 6 low-index faces that aren't polar, each in its smallest cell, at chemical potentials midway between those of the film's equilibria with its two neighbouring solids. In rev-vdW-DF2's tests of this slab with Cl, CO and an adatom, a finer k-mesh than the energies' moved an energy of adsorption by up to 0.02 eV (1.5%), a wider cell (where the site was the same) by 0.02 eV (1.3%), and more held layers by 0.03 eV (2.0%), where the percentages are of those energies' mean size. The solid MoSi2 of a cycle's reactions is the usual form, against which this one's static energy is +0.028 eV an atom in rev-vdW-DF2. The film is taken to be this form of the crystal, though it may grow in another, or be amorphous.", "method": "Plane-wave PAW DFT. rev-vdW-DF2 made the structures and vibrations, from starts that learned potentials proposed, and r²SCAN+rVV10, optB88-vdW and RPBE are single points on those structures. optB88-vdW is close kin to rev-vdW-DF2, so their agreement shows little, and RPBE has no dispersion, so it binds large fragments too weakly. A star marks what is adsorbed. Each fragment is alone in its cell on a clean face, where a film that grows is crowded and rough. Energies are electronic, with no zero-point energy unless they say so. The slab is Mo18Si42, with its lowest 27 atoms held, in a cell of 1.07 nm² by 22.5 Å, with a dipole correction. Its k-mesh is 2×2 shifted for structures and 3×3 for energies, which are extrapolated from a Gaussian smearing of 0.2 eV. Each energy had a search for lower electronic states. rev-vdW-DF2's also tested for a magnet, and the other methods have spin only where it found one. Free molecules and solids were relaxed in rev-vdW-DF2 too, in cells and meshes of their own, and each method has one cutoff for them and the slab. Atoms count as bonded within 1.22 times the sum of their covalent radii plus 0.1 Å, and hollows of different stacking aren't told apart. Wavenumbers are with the slab held still, so by the reduced mass the stretch of a bond to one of its atoms is too low, by up to about half where that atom is much the lighter.", "search": "The learned potential PET-MAD relaxed 40 starts, which were made by docking it at random sites. It then tried 16 changes to the lowest. Another learned potential relaxed 48 more starts. DFT relaxed 2 of the proposed structures.", "known_errors": ["Against 9 binding energies of H, O and small molecules on Ru, Rh and Ir, derived from measurements, the mean absolute error was 0.33 eV (29% of the mean size) in rev-vdW-DF2, 0.49 (43%) in r²SCAN+rVV10, 0.33 (29%) in optB88-vdW and 0.29 (25%) in RPBE. In rev-vdW-DF2, all of them were too strong. RPBE's error is mostly that of NH₃ and two alkanes, which it binds too weakly or not at all. In rev-vdW-DF2, 7 differences between them of over 0.2 eV (0.61 on average) were 25% off, and 100% had the right sign. So rev-vdW-DF2 missed our pass mark (0.2 eV and 25%, with differences under 50% off and 85% right in sign). Trends between faces are barely tested. No measured case had a halogen, a precursor or a large ligand, or was on Mo or a compound.", "A random 75 early fragments were searched again, about three times as hard and from another seed. In rev-vdW-DF2 that found a state over 0.1 eV lower (3% of a mean formation energy) in 6 of them, by at most 0.8 eV. The larger ones among them had had about 50 to 65 starts on PET-MAD, where later ones have 112."], "adsorption_energy_eV": {"reaction": "CO(g) → CO*", "rev-vdW-DF2": -1.39, "r²SCAN+rVV10": -1.45, "optB88-vdW": -1.34, "RPBE": -0.96, "range": "0.49 eV, 38% of their mean size (0.11 eV without RPBE)", "signs": "agree"}, "formation_energy_eV": {"reaction": "CH4(g) + H2O(g) → CO* + 3 H2(g)", "rev-vdW-DF2": 1.36, "r²SCAN+rVV10": 1.62, "optB88-vdW": 1.29, "RPBE": 1.76, "range": "0.47 eV, 31% of their mean size (0.33 eV without RPBE)", "signs": "agree"}, "desorption": {"about": "Whole, by detailed balance with an ideal gas, assuming that every collision sticks with no barrier, on 15 sites a nm². It may react sooner. The adsorbate's atoms vibrate harmonically on a rigid slab, with imaginary modes and those under 50 cm⁻¹ raised to that, which understates the entropy of what is loosely bound.", "°C": [200, 300, 400], "rev-vdW-DF2_zero_point_change_on_adsorbing_eV": 0.07, "free_energy_of_adsorption_at_10_Pa_eV": {"rev-vdW-DF2": [-0.23, 0.01, 0.24], "r²SCAN+rVV10": [-0.28, -0.05, 0.18], "optB88-vdW": [-0.17, 0.06, 0.29], "RPBE": [0.21, 0.44, 0.67]}, "log10_rate_constant_per_s": {"rev-vdW-DF2": [1.8, 4.2, 5.9], "r²SCAN+rVV10": [1.2, 3.7, 5.4], "optB88-vdW": [2.3, 4.6, 6.3], "RPBE": [6.4, 8.0, 9.1], "range": [5.2, 4.3, 3.7], "range_without_RPBE": [1.1, 0.9, 0.9]}}, "in_rev-vdW-DF2": {"bonded": "C to 1 Mo", "bonds_to_the_slab_Å": {"C1–Mo(s)": [2.03]}, "own_bonds_Å": {"C1–O2": 1.16}, "bader_charge_e": -0.42, "bader_charges_e": {"C1": 0.7, "O2": -1.12}, "work_function_eV": {"clean": 5.07, "with_it": 5.2}, "d_band_centre_of_the_bonded_atoms_when_clean_eV": -0.1, "largest_move_of_a_slab_atom_Å": 0.22, "wavenumbers_cm-1": "59 95 385 415 426 1910", "poses_and_their_eV_above_it_on_the_structures_mesh": [["C to 1 Mo", 0.0], ["C to 1 Mo", 0.28]], "structure_Å": "C1 0.00 0.00 0.93; O2 0.11 -0.14 2.08; Mo(s) -0.02 0.28 -1.08"}, "run_times": ["a search for a fragment's poses with the learned potential PET-MAD (62 atoms): 116 s on 16 vCPUs (AMD EPYC).", "relaxations with a learned potential, and not DFT (62 atoms): 6 s on one shared H100.", "rev-vdW-DF2 relaxation of a slab, 3 runs (60 to 62 atoms): 35 to 43 s each on 16 vCPUs (AMD EPYC, Intel Xeon).", "rev-vdW-DF2 single point on a slab, with a search for lower electronic states, 3 runs (60 to 62 atoms): 17 to 202 s each on 16 vCPUs (AMD EPYC).", "r²SCAN+rVV10 single point on a slab, with a search for lower electronic states, 2 runs (60 to 62 atoms): 61 to 318 s each on 16 vCPUs (AMD EPYC, Intel Xeon).", "optB88-vdW single point on a slab, with a search for lower electronic states, 2 runs (60 to 62 atoms): 29 to 101 s each on 16 vCPUs (AMD EPYC, Intel Xeon).", "RPBE single point on a slab, with a search for lower electronic states, 2 runs (60 to 62 atoms): 24 to 34 s each on 16 vCPUs (Intel Xeon).", "rev-vdW-DF2 force constants of an adsorbate by finite differences in the DFT code (62 atoms): 93 s on 16 vCPUs (AMD EPYC)."]}